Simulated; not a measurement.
{"formula": "Ba2GeSe4", "space_group": "P2_1/m", "property": "Seebeck coefficient against doping and temperature", "of": {"carriers": "electrons"}, "method": {"name": "Boltzmann equation at a constant relaxation time, on HSE06's bands with spin–orbit coupling, as our own script fitted them to its levels and r²SCAN's", "program": "The DFT code and BoltzTraP2 26.3.1", "known_error": "In our only tests with gaps over 1 eV in r²SCAN, on three oxides and TiCoSb, whose gaps reach 2.2 eV, it fell short of all 14 measured coefficients, typically by a third. Our checks add no k-points between the lines that a note describes, so a value can occasionally be off by several times what they show, above all where many bands cross near an edge, as in a supercell."}, "notes": ["Each mass is that of one parabolic band with as many electrons and the same conductivity or Seebeck coefficient.", "The values without an axis are for grains of all orientations side by side. In so low a symmetry the axes are the conductivity's principal ones, which are found anew at each doping and temperature.", "While one sign of carrier conducts, the coefficient depends on how the relaxation time changes with energy, and not on its length. The second set of values has scattering in proportion to the density of states, which in doped crystals missed measurements by more, nearly always falling short, and sometimes had the wrong sign.", "The highest power factor is sought among the dopings of 10¹⁷ to 10²¹ per cm³ that give the coefficient the carriers' own sign, and leave the Fermi level within 0.5 eV of the gap.", "Doping only moves the Fermi level in the static crystal's bands, which is crude at 10²¹ per cm³. Phonon drag and polarons are left out, and whether the crystal can be so doped or so heated isn't calculated.", "The remaining notes are on the crystal's structure and ground state.", "The gap in r²SCAN+rVV10 is typically 20 to 30% too narrow, by our tests."], "values": {"net_doping_per_cm3": [1e+18, 1e+19, 1e+20, 1e+21], "seebeck_coefficient_microvolt_per_K": {"300 K": [-432, -246, -116, -23], "600 K": [-563, -368, -190, -48], "900 K": [-625, -428, -238, -76]}, "seebeck_coefficient_with_scattering_by_density_of_states_microvolt_per_K": {"300 K": [-347, -158, -29, -3], "600 K": [-460, -266, -99, -17], "900 K": [-533, -337, -155, -32]}, "seebeck_coefficient_by_axis_microvolt_per_K": {"best conducting": {"300 K": [-437, -251, -123, -32], "600 K": [-574, -378, -201, -58], "900 K": [-638, -440, -250, -83]}, "second": {"300 K": [-431, -244, -110, -3], "600 K": [-552, -357, -178, -20], "900 K": [-608, -410, -219, -47]}, "third": {"300 K": [-412, -226, -97, -12], "600 K": [-533, -338, -158, -53], "900 K": [-601, -404, -216, -112]}}, "conductivity_over_relaxation_time_1e18_per_ohm_m_s": {"300 K": [0.055, 0.53, 4.2, 22], "600 K": [0.04, 0.39, 3.5, 21], "900 K": [0.031, 0.31, 2.9, 19]}, "conductivity_over_relaxation_time_by_axis_1e18_per_ohm_m_s": {"best conducting": {"300 K": [0.088, 0.86, 7.1, 46], "600 K": [0.069, 0.68, 6.2, 43], "900 K": [0.057, 0.57, 5.4, 40]}, "second": {"300 K": [0.058, 0.56, 4.3, 18], "600 K": [0.04, 0.4, 3.4, 16], "900 K": [0.03, 0.29, 2.7, 14]}, "third": {"300 K": [0.018, 0.17, 1.1, 2.7], "600 K": [0.011, 0.1, 0.83, 2.9], "900 K": [0.0074, 0.073, 0.63, 3.2]}}, "fermi_level_above_the_conduction_band_bottom_eV": {"300 K": [-0.06, 0.0, 0.1, 0.3], "600 K": [-0.2, -0.08, 0.06, 0.3], "900 K": [-0.37, -0.19, 0.0, 0.28]}, "conductivity_mass_in_electron_masses": {"300 K": [0.52, 0.54, 0.68, 1.3], "600 K": [0.71, 0.72, 0.81, 1.4], "900 K": [0.9, 0.9, 0.97, 1.5]}, "seebeck_mass_in_electron_masses": {"300 K": [0.62, 0.66, 0.93, 0.77], "600 K": [0.86, 0.87, 0.95, 0.81], "900 K": [0.93, 0.93, 0.95, 0.87]}, "highest_power_factor_over_relaxation_time_1e10_W_per_m_K2_s": {"300 K": 5.7, "600 K": 13, "900 K": 19}, "doping_at_that_power_factor_per_cm3": {"300 K": 1e+20, "600 K": 2e+20, "900 K": 2e+20}, "seebeck_coefficient_at_that_power_factor_microvolt_per_K": {"300 K": -105, "600 K": -154, "900 K": -171}, "gap_of_these_bands_eV": 2.29}, "structure": {"cell": {"a": 7.001, "b": 7.081, "c": 9.173, "beta": 109.15}, "sites": [["Ba", "2e", 0.2135, 0.25, 0.0463], ["Ba", "2e", 0.2852, 0.25, 0.577], ["Ge", "2e", 0.7934, 0.25, 0.2111], ["Se", "2e", 0.5866, 0.25, 0.3681], ["Se", "2e", 0.6311, 0.25, 0.9409], ["Se", "4f", 0.0114, 0.5097, 0.2735]], "relaxed_in": "r²SCAN+rVV10", "starting_structure": "a measured one from the Crystallography Open Database"}, "ground_state": {"method": "r²SCAN+rVV10", "program": "dft", "energy_above_hull_meV_per_atom": 0, "magnetic_order": "none"}, "notes_on_the_results": {"notes": ["The bands are r²SCAN's, corrected by a fit to HSE06's own levels at 36 k-points. Near the edges the fit misses a point that is left out of it by about 1 meV, on average.", "The bands have a gap of 2.29 eV, against a gap of 1.79 eV in r²SCAN with spin–orbit coupling.", "Within 0.3 eV of their bottom, the conduction bands have minima at Γ (one valley) and at the zone-boundary point k = (0.5, 0, 0) (one valley, 0.08 eV higher). Here k is in the reciprocal axes of the conventional cell. Valleys with a barrier of under 15 meV between them count as one. Where two bands cross, the interpolation can make the crossing look like a valley.", "The sums count the calculated bands' states within 1.2 eV of the band edges, with BoltzTraP2's limit on the Fermi function's argument (fd._FD_XMAX) set to 60. For the second set, our script finds the mean squared velocity at each energy in bins of 0.005 meV, on up to eight randomly shifted k-meshes.", "BoltzTraP2 interpolated the bands from 611 k-points that symmetry leaves distinct, and misses further points near the edges by about 1 meV. The crystal's lattice planes lie up to 8.7 Å apart, so each k-point near a band edge was put on a line of 12 across the zone, at right angles to those planes. As a check, the sums were repeated with lines of half as many, and with a Fourier series that is smoother from one line to the next, each time with other random shifts. That changes the given tables of Seebeck coefficients and conductivities by 1% or less, with a coefficient's size taken as at least 86 μV/K and at most 500."]}, "run_times": {"this_property": ["r²SCAN single point (14 atoms, 24 k-points): 10 s on 4 vCPUs (AMD EPYC).", "r²SCAN single point (14 atoms, 96 k-points): 13 s on 16 vCPUs (AMD EPYC).", "r²SCAN single point with band energies (14 atoms, 24 k-points, bands at 75 k-points): 16 s on 16 vCPUs (AMD EPYC).", "r²SCAN single point with band energies (14 atoms, 24 k-points, bands at 5 k-points): 8 s on 4 vCPUs (AMD EPYC).", "r²SCAN+SOC single point with band energies, 8 runs (14 atoms, 24 k-points): from 14 s (bands at 5 k-points) to 69 s (bands at 64 k-points) on 16 vCPUs (AMD EPYC), summing to 5.6 min.", "Gaussian-process model of a hybrid's correction to the bands, 3 runs: 2 s each on 4 vCPUs (Intel Xeon), summing to 6 s.", "HSE06+SOC single point with band energies, 4 runs (14 atoms, 12 k-points, light settings): from 74 s (bands at 6 k-points) to 88 s (bands at 9 k-points) on 32 vCPUs (AMD EPYC), summing to 5.4 min.", "r²SCAN+SOC single point with band energies, 4 runs (14 atoms, 24 k-points): from 2.6 min to 2.9 min (both of those: bands at 79 k-points) on 16 vCPUs (Intel Xeon), summing to 11 min.", "BoltzTraP2, band interpolation and Boltzmann transport, 3 runs (14 atoms, 10 bands): from 32 s (611 irreducible k-points) to 53 s (449 irreducible k-points) on 4 vCPUs (AMD EPYC), summing to 2.3 min.", "BoltzTraP2, band interpolation and search for valleys (14 atoms, 10 bands, 302 irreducible k-points): 19 s on 4 vCPUs (AMD EPYC).", "Together these used 7.6 vCPU-hours."]}}